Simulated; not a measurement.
{"formula": "Ca3Ni8Cu", "space_group": "R3m", "property": "magnetic ground state among collinear orders", "method": {"name": "r²SCAN", "program": "dft", "known_error": "On metals of V to Ni other than oxides and halides in our tests, it told rightly whether a magnet has a net moment or is an antiferromagnet in 82 of 96, made strong magnets' net moments 14% too large on average, and gave moments to 13 of 22 that have no magnetic order. Its competing phases and elements may have used any of our builds. Put on one zero, their energies agreed within 0.13 meV per atom in nine of ten, but about one magnetic run in fifty ended in another state."}, "notes": ["The moments are spins alone, and a site's is that within a sphere whose radius is about 0.4 of its atom's shortest bond.", "A label such as Ca1 counts that element's sites, in the structure's order.", "Moments that are too large can reverse the polarisation's sign, as they do in iron.", "In our tests r²SCAN made most magnetic metals' net moments too large, a few by over half. A weak moment can be several times too large, and even a large one may not be real."], "caution": "Some of these results are doubtful; see the notes after them.", "structure": {"cell": {"a": 4.925, "c": 24.146}, "sites": [["Ca", "3a", 0, 0, 0], ["Ca", "3a", 0, 0, 0.1285], ["Ca", "3a", 0, 0, 0.5113], ["Ni", "3a", 0, 0, 0.316], ["Ni", "3a", 0, 0, 0.8167], ["Ni", "9b", 0.1661, 0.8339, 0.9025], ["Ni", "9b", 0.1692, 0.8308, 0.3969], ["Cu", "3a", 0, 0, 0.6337]], "relaxed_in": "r²SCAN", "starting_structure": "a calculated one from the Alexandria database"}, "values": {"magnetic_order": "ferromagnetic", "kind_of_order_is_decided_in_this_method": false, "net_moment_μB_per_formula_unit": 2.53, "magnetisation_T": 0.17, "site_moments_μB": {"Ca1": -0.03, "Ca2": -0.04, "Ca3": -0.04, "Ni1": 0.43, "Ni2": 0.33, "Ni3": 0.41, "Ni4": 0.36}, "spin_polarisation_at_fermi_level_percent": -46, "list_of_orders": [{"order": "parallel spins", "energy_meV_per_magnetic_atom": 0}, {"order": "spins opposed in all of the Ni3–Ni4 pairs at 4.39 Å (0.3 μB on only 7/8 of the Ni)", "energy_meV_per_magnetic_atom": 1.9}, {"order": "spins opposed in all of the Ni1–Ni2 pairs at 4.94 Å (0.3 μB on only 5/8 of the Ni)", "energy_meV_per_magnetic_atom": 5.6}]}, "ground_state": {"method": "r²SCAN", "program": "dft", "energy_above_hull_meV_per_atom": 67}, "notes_on_the_results": {"notes": ["By their coarse meshes of k-points, the list's energies can be several meV off.", "The polarisation is averaged over about 0.1 eV, and is negative since it favours the minority spin.", "Another structure of this formula, one from OQMD in space group R-3m, lies 65 meV per atom below the crystal.", "The magnetic order is undecided, since the lowest states are too close to rank with confidence. One of them has opposed spins and no net moment, and the values are for another. DFT often gives a metal weak moments that the real one lacks, so this one's may not be real.", "This is the lowest state found from 49 collinear starts. The list's distances and energies, per Ni, are from rougher runs with fewer k-points, on the structure relaxed from parallel spins. With the full k-points, and relaxed only where that promised a gain, the best other state lies 1.9 meV per Ni higher. The list leaves out the state without moments, which lies at +9.6."]}}